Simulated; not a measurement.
{"formula": "Na2AgCeBr8", "space_group": "P-1", "property": "Bader charges", "method": {"name": "r²SCAN+rVV10, with Bader's analysis of the density", "program": "our DFT code", "known_error": "In our tests on over 100 crystals, our DFT code's and VASP's mean charges of an element differed by 0.01 e in the median, and by about 0.3 e at most, in perchlorates, where our DFT code's match a calculation with all the electrons."}, "notes": ["Sites are numbered by element in the order of the structure's list, and are given only where an element's atoms differ by 0.05 e or more.", "A Bader charge is not an oxidation state: in a salt it's usually smaller, and in an alloy it also counts how the atoms share the space.", "Our own script averages the atoms' charges, and gives any maximum of the density on a bond between two like atoms of a non-metal or metalloid to those atoms.", "The remaining notes are on the crystal's structure and ground state.", "r²SCAN leaves the 4f electron of trivalent Ce at the Fermi level, which can make an insulator a metal. A partly filled 4f shell has several states in r²SCAN, and a calculation can end in one that is up to 0.1 eV per atom above the lowest.", "Without a U, the gap in r²SCAN+rVV10 of a compound with moments on an open d shell can be several times too narrow.", "r²SCAN+rVV10 can choose the wrong magnetic order, or give one to a crystal that really has none."], "caution": "The crystal's structure or ground state is in some doubt; see the notes after the results.", "structure": {"cell": {"a": 6.654, "b": 7.976, "c": 8.204, "alpha": 87.16, "beta": 87.44, "gamma": 58.09}, "sites": [["Na", "2i", 0.5026, 0.4982, 0.2364], ["Ag", "1a", 0, 0, 0], ["Ce", "1b", 0, 0, 0.5], ["Br", "2i", 0.0205, 0.2583, 0.2714], ["Br", "2i", 0.0231, 0.2241, 0.7541], ["Br", "2i", 0.454, 0.7815, 0.9905], ["Br", "2i", 0.4878, 0.7574, 0.4892]], "relaxed_in": "r²SCAN+rVV10", "starting_structure": "a calculated one from the Alexandria database"}, "values": {"mean_charges_e": {"Na": 0.87, "Ag": 0.66, "Ce": 2.05, "Br": -0.56}, "charges_of_unlike_sites_e": {"Br1": -0.57, "Br2": -0.5, "Br3": -0.54, "Br4": -0.61}, "mean_basin_volumes_Å3": {"Na": 9.4, "Ag": 18.5, "Ce": 18.8, "Br": 38.7}}, "ground_state": {"method": "r²SCAN+rVV10", "program": "our DFT code", "energy_above_hull_meV_per_atom": 36, "magnetic_order": "antiferromagnetic", "kind_of_order_is_decided_in_this_method": false}, "notes_on_the_results": {"notes": ["The remaining notes are on the crystal's structure and ground state.", "The crystal's relaxation moved far from the starting structure.", "The magnetic order is undecided, since the lowest states are too close to rank with confidence.", "The gap depends on the order: in r²SCAN+rVV10 and on the same k-points, another state, with a net moment of 1.0 μB per formula unit, has a gap that is 0.06 eV narrower.", "Its Ce comes out tetravalent, with no moment, which is doubtful in a compound without N, O, F or Cl: in our tests Ce was trivalent in all 30 such compounds that had a gap and a measured structure, though most of their formulas ask for that. So the real crystal, if it exists, may have moments on Ce, and then a narrower gap or none, whatever the method's usual error."]}, "run_times": {"this_property": ["Our DFT code, r²SCAN+rVV10 single point with Bader charges (24 atoms, 72 k-points, spin-polarised): 3.6 min on 16 vCPUs (Intel Xeon)."]}}